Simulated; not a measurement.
{"formula": "V2MoRu3", "space_group": "P4/mmm", "property": "plasma frequency and Fermi velocity", "method": {"name": "r²SCAN", "program": "The DFT code and BoltzTraP2 26.3.1", "known_error": "In our tests on 28 metals, its plasma frequencies missed the measured ones by 13% in the median and were mostly too high, most of all in the magnets Fe and FeSn, at 1.7 and 2.6 times the measured."}, "notes": ["BoltzTraP2 interpolated the bands from 1445 irreducible k-points. The sums over the Fermi surface are at 300 K, without spin–orbit coupling. The plasma frequency is Drude's, unscreened. All electrons are taken to have one mean free path λ, which isn't calculated. Correlations that make electrons heavier are left out.", "These are the figures of the magnetic order that is given, and can change much with that order."], "caution": "The crystal's structure or ground state is in some doubt; see the notes after the results.", "structure": {"cell": {"a": 2.903, "c": 9.844}, "sites": [["V", "2g", 0, 0, 0.3397], ["Mo", "1a", 0, 0, 0], ["Ru", "1d", 0.5, 0.5, 0.5], ["Ru", "2h", 0.5, 0.5, 0.1946]], "relaxed_in": "r²SCAN", "starting_structure": "a calculated one from the Alexandria database"}, "values": {"plasma_frequency_eV": 4.59, "rms_fermi_velocity_1e5_m_per_s": 3.64, "resistivity_times_mean_free_path_1e-16_ohm_m2": 9.99, "lowest_plasma_frequency_eV": 2.52, "highest_plasma_frequency_eV": 5.33, "resistivity_times_mean_free_path_along_best_axis_1e-16_ohm_m2": 7.58, "resistivity_times_mean_free_path_along_worst_axis_1e-16_ohm_m2": 27.5, "spin_polarisation_of_current_percent": 12}, "ground_state": {"method": "r²SCAN", "program": "dft", "energy_above_hull_meV_per_atom": 77, "magnetic_order": "ferromagnetic", "kind_of_order_is_decided_in_this_method": false}, "notes_on_the_results": {"notes": ["The plasma frequency is 5.33 eV in the ab plane and 2.52 along c, with a root mean square of 4.59.", "The resistivity times λ is 7.58 × 10⁻¹⁶ Ω m² in the ab plane and 27.5 along c, with a harmonic mean of 9.99.", "The mean plasma frequency is 3.44 eV for the majority spin and 3.04 eV for the minority spin, which add in squares. In these sums the two spins have 0.56 and 0.28 states per eV and atom, with root-mean-square velocities of 3.35 and 4.17 × 10⁵ m/s. With one relaxation time, the current's spin polarisation is 12%, in favour of the majority spin.", "The remaining notes are on the crystal's structure and ground state.", "The magnetic order is undecided, since the lowest states are too close to rank with confidence. DFT often gives a metal weak moments that the real one lacks, so this one's may not be real."]}, "run_times": {"this_property": ["r²SCAN single point with band energies (6 atoms, 1,152 k-points, bands at 98 k-points, spin-polarised): 28 s on 4 vCPUs (AMD EPYC).", "r²SCAN single point with band energies, 7 runs (6 atoms, 1,152 k-points, spin-polarised): from 15 s (bands at 576 k-points) to 21 s (bands at 723 k-points) on 16 vCPUs (AMD EPYC), summing to 2.1 min.", "BoltzTraP2, band interpolation and Boltzmann transport, 4 runs (6 atoms): from 13 s (18 bands, 98 irreducible k-points) to 30 s (21 bands, 1,445 irreducible k-points) on 4 vCPUs (Intel Xeon), summing to 78 s.", "Together these used 41 vCPU-minutes."]}}